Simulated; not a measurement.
{"formula": "CoCrO4", "space_group": "I4_1md", "property": "electric field gradients and quadrupole couplings", "method": {"name": "r²SCAN+U (U = 2.3 eV on Co and 1 eV on Cr)", "program": "dft", "known_error": "In our tests on 74 crystals, none a known magnet or with a U, 83 quadrupole couplings lay typically 10% from the measured ones, but small ones can be far off, and in four salts with nearly degenerate d orbitals Fe's Mössbauer splittings were mostly 1.6 to 3 times too large."}, "notes": ["The gradients are for atoms at rest. Vzz is the tensor's principal value of largest size. A coupling is the size of eQVzz/h, for the isotope's tabulated quadrupole moment Q (Stone, IAEA, INDC(NDS)-0833, 2021). A site's number counts its element's sites in the structure's order.", "The gradients are those of the magnetic state, whose order, uneven filling of the orbitals or slight distortion can give a site a gradient or an asymmetry that the structure's symmetry forbids. Where it makes a site's atoms differ, the largest is given. An NQR line leaves out the hyperfine field of that order, which would split it.", "The remaining notes are on the crystal's structure and ground state.", "r²SCAN+U can choose the wrong magnetic order, or give one to a crystal that really has none."], "caution": "Some of these results are doubtful; see the notes after them.", "structure": {"cell": {"a": 6.144, "c": 5.728}, "sites": [["Co", "4a", 0, 0, 0], ["Cr", "4a", 0, 0, 0.5008], ["O", "8b", 0, 0.3031, -0.0007], ["O", "8b", 0, 0.3043, 0.498]], "relaxed_in": "r²SCAN+U (U = 2.3 eV on Co and 1 eV on Cr)", "starting_structure": "a calculated one from the Alexandria database"}, "values": {"sites": {"Co": {"Vzz_1e21_V_per_m2": -3.51, "asymmetry": 0.46, "Vzz_axis": "along c", "isotope": "59Co", "quadrupole_coupling_size_MHz": 35.6, "highest_NQR_line_MHz": 7.47}, "Cr": {"Vzz_1e21_V_per_m2": -5.86, "asymmetry": 0.54, "isotope": "53Cr", "quadrupole_coupling_size_MHz": 21.3, "highest_NQR_line_MHz": 11.1}, "O1": {"Vzz_1e21_V_per_m2": 5.26, "asymmetry": 0.54, "isotope": "17O", "quadrupole_coupling_size_MHz": 3.26, "highest_NQR_line_MHz": 0.929}, "O2": {"Vzz_1e21_V_per_m2": 3.88, "asymmetry": 0.74, "isotope": "17O", "quadrupole_coupling_size_MHz": 2.4, "highest_NQR_line_MHz": 0.664}}}, "ground_state": {"method": "r²SCAN+U", "program": "dft", "energy_above_hull_meV_per_atom": 109, "magnetic_order": "ferromagnetic"}, "notes_on_the_results": {"notes": ["By Löwdin's projections, Co's d orbitals hold 7.19 electrons, and dxy + dx²−y² − (dxz + dyz)/2 − dz² is −0.05, with z along the axis of Vzz. These counts move charge from anions to cations, so they compare only between sites with like neighbours, and to about 0.03 electron. A positive imbalance makes Vzz more positive, but uneven p orbitals, which aren't counted, often outweigh it.", "At Cr, O1 and O2, a coarser mesh of k-points may change the gradient by up to a quarter, or by 0.04 × 10²¹ V/m² where it is small.", "The remaining notes are on the crystal's structure and ground state.", "The crystal lies 109 meV per atom above another structure of this formula, a measured one (COD 1008104) in space group Cmcm.", "The electrons with a U may settle in several states, and this is the lowest that a search found in this cell.", "The crystal comes out as a metal with its U, which suits insulators: a U favours moments, and an order of charges or orbitals that would open a gap can be missed."]}, "run_times": {"this_property": ["r²SCAN+U single point with electric field gradients, 2 runs (12 atoms, spin-polarised): 44 s (768 k-points) and 69 s (12×12×12 k-mesh) on 16 vCPUs (Intel Xeon).", "r²SCAN+U single point (12 atoms, 768 k-points, spin-polarised): 54 s on 16 vCPUs (Intel Xeon).", "Together these used 45 vCPU-minutes."]}}